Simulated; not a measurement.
{"formula": "La3Sb5O12", "space_group": "I-43m", "property": "orbital make-up of the electronic states", "method": {"name": "r²SCAN, with Löwdin's projections of the states", "program": "our DFT code", "known_error": "In our tests on 61 crystals, our DFT code and VASP agreed within 0.05 eV on a centre and 1 point on a share nine times in ten, but another choice of orbitals often changes a share by 10 to 60% of itself, and typically moves a centre by 0.1 eV, or by 0.3 for an early metal's d and 0.7 for a metal's p."}, "notes": ["Our DFT code projects the states on free atoms' orbitals, made orthogonal by Löwdin's method, and our own script averages over energy, so counts and shares are approximate.", "A shell's centre is the mean energy of the middle 80% of its filled states, over all its element's atoms, and its marks are the means around their 10% and 90% points. Its count includes its share of the bonds, so a formally empty shell has one too.", "What a shell has below the lowest energy that is counted, as in the 2s bands of N, O and F, is left out, so its count can be short.", "Energies are from the valence-band top, and states are counted down to −12 eV, or −17 for Sb 5s. A shell may have gaps between its marks, so its centre is a mean and needn't be a level. Weight in a distant band can pull a mark far out, and the centre too.", "The shares of the highest filled and the lowest empty state are means over any states that are degenerate with them. Those within 0.3 eV can differ, since a flatter band nearby can outweigh that state.", "The rest of the states lies in shells that aren't named, such as most elements' outer s, or in no orbital, as between the atoms. Most metals' empty p shells aren't projected on, so their neighbours' counts and shares take in part of that weight.", "The d shell of La is wide enough to take in part of the neighbours' states, so its weight in the filled states can be too high.", "The f shell of La is empty in the free atom, so its count is mixed in from other states, and its weight in the filled states depends much on the projection.", "r²SCAN puts the empty f levels of La too low, so their share of the lowest empty states can be too high.", "These states are calculated without spin–orbit coupling, which would split Sb 5p.", "The remaining notes are on the crystal's structure and ground state.", "The gap in r²SCAN is typically 20 to 30% too narrow, by our tests."], "structure": {"cell": {"a": 11.192}, "sites": [["La", "12d", 0.25, 0.5, 0], ["Sb", "8c", 0.2495, 0.2495, 0.2495], ["Sb", "12e", 0.2798, 0, 0], ["O", "24g", 0.0965, 0.0965, 0.3894], ["O", "24g", 0.1372, 0.1372, 0.6693]], "relaxed_in": "r²SCAN", "starting_structure": "a calculated one from the Materials Project"}, "values": {"filled_shells": {"La 5d": {"electrons_per_atom": 1.1, "centre_eV": -3.06, "lower_mark_eV": -5.1, "upper_mark_eV": -1.5}, "La 4f": {"electrons_per_atom": 0.2, "centre_eV": -2.16, "lower_mark_eV": -4.5, "upper_mark_eV": -0.8}, "Sb 5s": {"electrons_per_atom": 1.5, "centre_eV": -5.97, "lower_mark_eV": -8.7, "upper_mark_eV": -0.3}, "Sb 5p": {"electrons_per_atom": 1.6, "centre_eV": -3.17, "lower_mark_eV": -5.1, "upper_mark_eV": -0.4}, "O 2p": {"electrons_per_atom": 4.9, "centre_eV": -2.6, "lower_mark_eV": -5.4, "upper_mark_eV": -1.0}}, "shares_within_0.3_eV_of_the_valence_band_top_percent": {"O 2p": 53, "Sb 5p": 22, "Sb 5s": 20, "La 5d": 1, "La 4f": 1, "the rest": 3}, "shares_within_0.3_eV_of_the_conduction_band_bottom_percent": {"Sb 5p": 50, "O 2p": 14, "La 5d": 11, "La 4f": 5, "Sb 5s": 4, "the rest": 16}, "shares_of_the_highest_filled_state_percent": {"O 2p": 55, "Sb 5p": 21, "Sb 5s": 21, "La 4f": 1, "the rest": 3}, "shares_of_the_lowest_empty_state_percent": {"Sb 5p": 54, "O 2p": 15, "La 5d": 5, "La 4f": 4, "Sb 5s": 4, "the rest": 18}}, "ground_state": {"method": "r²SCAN", "program": "our DFT code", "energy_above_hull_meV_per_atom": 0, "magnetic_order": "none"}, "run_times": {"this_property": ["Our DFT code, r²SCAN single point with density of states (40 atoms, 4×4×4 k-mesh, 7×7×7 k-mesh for the density of states): 99 s on 16 vCPUs (AMD EPYC)."]}}